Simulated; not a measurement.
{"material": "amorphous SiO₂/largely crystalline HfO₂ with an oxide layer of 50% Mo and 50% Zr", "family": "dipole layers between amorphous silica and largely crystalline hafnia", "design": {"dopant": "Zr", "codopant": "Mo", "share": 50}, "added_cations_1e14_per_cm2": {"Mo": 3.63, "Zr": 3.63}, "method": "Learned potentials made this structure. NEP89 quenched the two films, and PET-MAD relaxed them, and then, with every mass set to 25 u, melted the middle of the stack at 5000 K, held it at 3200 K for 4.5 ps, cooled it to 1400 K in 9 ps and then to 100 K, and relaxed it. r²SCAN at 500 eV (PAW, Γ point, dipole correction) then relaxed it for up to 12 steps, towards 0.12 eV/Å. Atoms tagged 0 stayed where the potentials put them, and those tagged 2 moved as one body. The undoped stacks' and crystalline oxides' values were calculated beforehand in the DFT code, with the same PAW files. A threshold shift is the vacuum step of a blank, which is the same stack with a layer of HfO₂, less this stack's.", "check_against_measurements": "This method missed its check: for six elements, differences between mean shifts were 0.32 V off, where 0.25 was allowed and predicting no change gives 0.44. That supports a large change's direction, and not its size. The other quantities are unchecked. No measured shift was compared for Mo. No measured shift was compared for Zr.", "limits": "There is no silicon channel, gate metal or fixed charge, and the layer was put at the interface by hand. The potentials have no explicit long-range electrostatics. PET-MAD's energies favour large dipoles more than r²SCAN's do, so it probably exaggerates differences between layers. The slab's free faces can set its gap. The melt's height is fixed by an assumed volume for each oxide, which the added thickness mostly repeats.", "note": "This is one small glass. Its step scatters from glass to glass by 0.6 to 1.2 V, depending on the layer, so only the mean of many is a prediction. A state's shares are as the DFT code divides it among the atoms, and another division would give other shares.", "zero_of_the_shifts": "The blank only adds HfO₂ to HfO₂, which should shift nothing, yet its vacuum step lies 0.26 ± 0.05 V from that of the stack with no layer, for an unknown cause. So the zero of these shifts is unsure by about that much, and those from the blank were mostly more negative than the measured ones. This layer's mean shift is negative from the blank and positive from the stack with no layer, so the calculation doesn't show which way it moves a threshold.", "threshold_shift_of_all_cells_V": {"mean": -0.153, "standard_error": 0.071, "cells": 123, "mean_from_the_stack_with_no_layer": 0.115}, "r2SCAN": {"vacuum_step_hafnia_less_silica_eV": -0.297, "slab_gap_eV": 2.279, "highest_filled_state_shares": {"O": 0.95, "Si": 0.0, "Hf": 0.05, "Mo": 0.0, "Zr": 0.0}, "lowest_empty_state_shares": {"O": 0.39, "Si": 0.02, "Hf": 0.0, "Mo": 0.57, "Zr": 0.01}, "threshold_shift_V": -1.33, "largest_force_left_eV_per_angstrom": 1.25, "dopants": {"Mo": {"effective_coordination_number": 4.04, "oxygen_bond_angstrom": 1.793, "share_of_its_oxygens_on_Si": 0.29, "share_of_its_oxygens_on_Hf": 0.18}, "Zr": {"effective_coordination_number": 4.72, "oxygen_bond_angstrom": 2.021, "share_of_its_oxygens_on_Si": 0.2, "share_of_its_oxygens_on_Hf": 0.6}}, "Si_O_Si_bridges": 43, "oxygens_on_one_Si": 10, "O_O_bonds": 0}, "structure_from_the_learned_potentials": {"cell_angstrom": [10.5, 10.5, 30.0], "elements": "O O O Si O Si Si Si O O O O O O Si O Si Si O O O O O O Si O Si O O Si Si Si O Si O O O Si Si O O O O O O O O Si O O O Si O Si O O O O O O Si O Si O Si O Si O Si O Si O O O O O O O Hf O O O O O O Hf Hf Hf O Hf O Hf O O Hf O O O O O O O O O O Hf O O Hf O O O O Hf O Hf Hf O O O O Hf O Hf O O Hf O O O Hf Hf O O Hf Hf Hf Hf O Hf Hf O O Hf Mo Mo O O Zr Zr O Zr O O Mo O O Zr O O O O O O O O O O Mo O O O", "tags": "1010001111111110011110001100010101011111001110111010111000000010011100001121121121221222111112221212112112221122111122222121122111112122222122211111111111111111111111111111", "positions_angstrom": [[4.876, 7.646, 11.219], [4.009, 0.845, 5.747], [0.944, 9.262, 18.874], [4.506, 9.771, 5.862], [3.148, 3.468, 6.214], [2.521, 4.906, 6.811], [3.185, 5.059, 9.746], [8.714, 3.016, 9.162], [4.356, 9.942, 12.299], [8.845, 4.878, 12.307], [6.695, 3.504, 12.004], [6.011, 9.754, 19.402], [0.76, 3.71, 12.334], [8.549, 5.876, 16.348], [2.979, 10.195, 11.456], [4.399, 2.02, 8.107], [7.486, 9.611, 6.053], [4.584, 1.005, 9.401], [2.081, 0.794, 12.208], [3.218, 0.348, 9.962], [6.86, 9.09, 11.97], [7.993, 0.663, 5.912], [10.472, 0.589, 6.296], [8.596, 8.468, 5.639], [5.344, 8.657, 12.387], [7.008, 6.045, 10.859], [9.773, 7.464, 6.195], [3.448, 8.718, 5.151], [9.188, 4.302, 8.324], [9.708, 3.524, 12.101], [3.411, 1.947, 6.809], [5.512, 6.39, 14.476], [0.634, 7.739, 5.305], [7.228, 5.047, 12.139], [2.069, 1.305, 7.468], [9.209, 10.146, 12.289], [1.177, 6.901, 12.557], [7.962, 9.976, 11.193], [1.469, 7.431, 11.048], [7.136, 3.077, 9.501], [2.666, 6.396, 6.103], [0.243, 10.16, 8.692], [8.594, 9.273, 9.865], [2.663, 3.624, 10.198], [9.274, 2.523, 13.38], [9.349, 5.873, 6.122], [5.694, 10.256, 9.465], [3.784, 3.863, 14.873], [0.133, 7.838, 10.261], [8.902, 1.745, 8.19], [5.038, 1.982, 10.64], [9.834, 4.478, 6.836], [4.706, 5.279, 10.243], [6.583, 2.384, 10.858], [9.486, 2.911, 10.603], [1.863, 9.152, 6.991], [10.144, 7.732, 7.772], [6.03, 9.548, 5.28], [9.42, 3.087, 6.03], [0.948, 4.583, 6.984], [9.185, 1.55, 6.59], [3.348, 5.159, 8.168], [5.606, 6.605, 10.243], [7.209, 9.273, 7.616], [2.166, 7.961, 5.876], [7.463, 1.036, 11.134], [9.993, 8.756, 9.099], [6.542, 5.626, 13.452], [1.078, 0.036, 7.352], [4.611, 9.432, 7.459], [5.838, 8.989, 8.414], [5.655, 7.423, 8.802], [8.729, 6.035, 19.149], [3.183, 4.295, 20.814], [1.746, 4.358, 24.797], [7.36, 0.693, 14.271], [9.999, 0.119, 15.038], [4.185, 0.849, 24.847], [4.705, 0.795, 19.432], [8.373, 0.939, 21.068], [1.781, 2.612, 22.84], [3.25, 7.865, 20.963], [1.745, 0.858, 24.793], [6.998, 7.853, 24.798], [7.649, 2.937, 16.421], [5.623, 4.352, 23.324], [0.374, 4.355, 23.322], [8.291, 6.101, 24.422], [0.66, 4.35, 21.177], [9.941, 4.394, 19.513], [6.607, 8.007, 17.968], [1.71, 2.326, 17.379], [3.236, 2.456, 18.794], [4.188, 4.351, 24.848], [5.622, 0.85, 23.325], [9.435, 0.854, 24.849], [3.581, 9.548, 19.106], [1.783, 9.603, 22.839], [9.469, 8.159, 17.336], [9.438, 4.353, 24.847], [2.133, 0.513, 16.662], [10.344, 0.988, 17.555], [9.754, 2.606, 23.032], [2.636, 3.439, 15.926], [0.786, 2.622, 19.29], [8.289, 9.601, 24.423], [9.759, 9.606, 23.034], [4.506, 2.601, 23.034], [9.875, 7.773, 19.414], [5.824, 0.998, 21.185], [7.033, 6.104, 22.838], [9.757, 6.104, 23.028], [3.528, 6.202, 19.133], [4.809, 7.881, 19.508], [5.932, 7.858, 21.185], [9.807, 0.99, 19.562], [8.288, 2.603, 24.424], [4.507, 9.6, 23.031], [7.034, 9.598, 22.841], [6.997, 4.355, 24.794], [1.747, 7.852, 24.791], [7.412, 9.628, 20.781], [1.784, 6.1, 22.835], [2.096, 6.136, 20.667], [0.143, 5.281, 14.689], [4.508, 6.101, 23.031], [0.372, 0.857, 23.324], [8.455, 7.815, 20.932], [5.153, 2.949, 15.192], [8.466, 4.375, 21.019], [2.11, 9.522, 20.616], [2.123, 2.564, 20.76], [9.439, 7.851, 24.844], [0.663, 0.761, 21.097], [0.374, 7.852, 23.319], [5.626, 7.85, 23.324], [3.038, 6.1, 24.42], [3.037, 2.602, 24.423], [4.187, 7.85, 24.848], [7.365, 6.084, 20.748], [3.039, 9.6, 24.422], [7.031, 2.601, 22.841], [6.994, 0.852, 24.794], [4.697, 4.493, 19.443], [5.907, 2.74, 16.853], [0.269, 6.995, 14.167], [2.291, 8.782, 11.227], [0.981, 8.127, 15.335], [0.619, 9.771, 16.908], [9.284, 4.246, 15.907], [5.969, 6.038, 19.334], [2.401, 2.744, 11.934], [5.928, 2.668, 19.129], [5.095, 4.228, 17.389], [8.958, 0.7, 13.784], [6.224, 6.612, 15.863], [8.725, 2.674, 19.214], [7.27, 2.659, 20.734], [3.194, 0.837, 20.861], [3.471, 3.409, 13.353], [5.34, 1.13, 17.277], [4.198, 5.443, 14.725], [9.233, 7.562, 13.794], [0.687, 7.896, 21.115], [8.928, 9.688, 19.382], [0.041, 3.852, 17.286], [7.582, 8.895, 15.533], [0.72, 6.09, 19.22], [7.692, 7.654, 16.671], [5.869, 4.319, 21.185], [2.238, 6.262, 10.273], [5.184, 7.839, 13.768]]}, "structure_after_r2SCAN": {"cell_angstrom": [10.5, 10.5, 30.0], "elements": "O O O Si O Si Si Si O O O O O O Si O Si Si O O O O O O Si O Si O O Si Si Si O Si O O O Si Si O O O O O O O O Si O O O Si O Si O O O O O O Si O Si O Si O Si O Si O Si O O O O O O O Hf O O O O O O Hf Hf Hf O Hf O Hf O O Hf O O O O O O O O O O Hf O O Hf O O O O Hf O Hf Hf O O O O Hf O Hf O O Hf O O O Hf Hf O O Hf Hf Hf Hf O Hf Hf O O Hf Mo Mo O O Zr Zr O Zr O O Mo O O Zr O O O O O O O O O O Mo O O O", "tags": "1010001111111110011110001100010101011111001110111010111000000010011100001121121121221222111112221212112112221122111122222121122111112122222122211111111111111111111111111111", "positions_angstrom": [[4.96, 7.558, 11.298], [4.009, 0.845, 5.747], [1.488, 9.873, 18.854], [4.506, 9.771, 5.862], [3.148, 3.468, 6.214], [2.521, 4.906, 6.811], [3.275, 5.101, 9.759], [8.789, 3.008, 9.181], [4.457, 9.974, 12.212], [8.971, 4.785, 12.233], [6.72, 3.561, 12.043], [6.604, 10.357, 19.44], [0.881, 3.716, 12.411], [9.321, 6.702, 16.278], [3.051, 10.309, 11.467], [4.399, 2.02, 8.107], [7.486, 9.611, 6.053], [4.625, 1.041, 9.415], [2.328, 0.98, 12.302], [3.243, 0.413, 9.95], [6.929, 9.114, 11.855], [7.993, 0.663, 5.912], [10.472, 0.589, 6.296], [8.596, 8.468, 5.639], [5.45, 8.712, 12.328], [7.13, 6.036, 10.8], [9.773, 7.464, 6.195], [3.448, 8.718, 5.151], [9.188, 4.302, 8.324], [9.853, 3.432, 12.061], [3.411, 1.947, 6.809], [5.959, 6.693, 14.489], [0.634, 7.739, 5.305], [7.377, 5.068, 12.11], [2.069, 1.305, 7.468], [9.18, 10.175, 12.508], [1.379, 6.968, 12.582], [8.096, 10.04, 11.27], [1.595, 7.503, 11.066], [7.229, 3.124, 9.567], [2.666, 6.396, 6.103], [0.243, 10.16, 8.692], [8.714, 9.309, 9.944], [2.715, 3.705, 10.286], [9.382, 2.314, 13.156], [9.349, 5.873, 6.122], [5.702, 10.272, 9.444], [4.126, 4.297, 14.938], [0.245, 7.799, 10.239], [8.902, 1.745, 8.19], [5.106, 2.018, 10.647], [9.834, 4.478, 6.836], [4.829, 5.249, 10.173], [6.653, 2.42, 10.906], [9.688, 2.885, 10.526], [1.863, 9.152, 6.991], [10.144, 7.732, 7.772], [6.03, 9.548, 5.28], [9.42, 3.087, 6.03], [0.948, 4.583, 6.984], [9.185, 1.55, 6.59], [3.348, 5.159, 8.168], [5.703, 6.589, 10.244], [7.209, 9.273, 7.616], [2.166, 7.961, 5.876], [7.532, 1.071, 11.134], [10.048, 8.743, 9.132], [6.774, 5.791, 13.394], [1.078, 0.036, 7.352], [4.611, 9.432, 7.459], [5.838, 8.989, 8.414], [5.655, 7.423, 8.802], [9.309, 6.72, 19.194], [3.795, 4.948, 20.735], [2.369, 5.072, 24.861], [7.448, 1.279, 14.577], [10.229, 0.643, 15.272], [4.808, 1.563, 24.911], [5.267, 1.448, 19.515], [8.96, 1.673, 21.162], [2.404, 3.326, 22.904], [3.832, 8.579, 21.036], [2.368, 1.572, 24.857], [7.621, 8.567, 24.862], [8.031, 3.621, 16.521], [6.246, 5.066, 23.388], [0.998, 5.069, 23.385], [8.914, 6.816, 24.485], [1.304, 5.082, 21.253], [10.544, 5.1, 19.623], [6.997, 8.841, 17.508], [2.172, 2.873, 17.468], [3.71, 2.85, 18.801], [4.811, 5.065, 24.912], [6.245, 1.565, 23.389], [10.059, 1.568, 24.913], [4.123, 10.256, 19.172], [2.406, 10.317, 22.903], [9.776, 8.935, 17.394], [10.062, 5.067, 24.911], [2.53, 1.092, 16.579], [10.865, 1.667, 17.67], [10.377, 3.32, 23.095], [2.978, 3.99, 16.01], [1.323, 3.312, 19.42], [8.912, 10.315, 24.487], [10.382, 10.32, 23.098], [5.129, 3.315, 23.098], [10.43, 8.476, 19.472], [6.452, 1.668, 21.217], [7.656, 6.818, 22.902], [10.38, 6.818, 23.092], [4.11, 6.939, 19.197], [5.354, 8.614, 19.602], [6.524, 8.549, 21.259], [10.354, 1.719, 19.681], [8.911, 3.317, 24.488], [5.131, 10.314, 23.095], [7.657, 10.312, 22.904], [7.62, 5.069, 24.858], [2.37, 8.566, 24.855], [7.988, 10.338, 20.854], [2.407, 6.814, 22.899], [2.681, 6.824, 20.732], [0.37, 5.34, 14.663], [5.131, 6.815, 23.095], [0.995, 1.571, 23.388], [9.045, 8.518, 20.993], [5.463, 3.384, 15.344], [9.07, 5.081, 21.106], [2.661, 10.217, 20.675], [2.735, 3.216, 20.822], [10.062, 8.565, 24.908], [1.268, 1.434, 21.153], [0.998, 8.566, 23.383], [6.249, 8.564, 23.388], [3.662, 6.814, 24.484], [3.661, 3.317, 24.486], [4.811, 8.564, 24.912], [7.959, 6.799, 20.808], [3.662, 10.314, 24.486], [7.654, 3.316, 22.905], [7.618, 1.566, 24.858], [5.338, 5.303, 19.451], [6.318, 3.337, 16.969], [0.366, 7.107, 14.138], [2.284, 8.933, 11.243], [0.983, 8.38, 15.177], [1.005, 10.435, 16.911], [9.726, 4.856, 16.192], [6.605, 6.858, 19.306], [2.626, 2.941, 12.104], [6.426, 3.381, 19.173], [5.482, 4.862, 17.438], [8.968, 0.728, 14.06], [6.916, 7.015, 15.706], [9.247, 3.395, 19.275], [7.831, 3.377, 20.79], [3.81, 1.504, 21.003], [3.714, 3.812, 13.45], [5.942, 1.684, 17.416], [4.617, 5.846, 14.871], [9.358, 7.522, 13.512], [1.268, 8.611, 21.169], [9.51, 10.406, 19.488], [0.563, 4.57, 17.498], [8.33, 9.423, 15.082], [1.3, 6.804, 19.303], [8.219, 8.34, 16.436], [6.49, 5.091, 21.202], [2.438, 6.382, 10.288], [5.466, 8.092, 13.814]]}, "run_times": ["melt and quench of 2 cells with the learned potential PET-MAD, 64 runs (172 atoms): 2,144 to 6,633 s each on 4 vCPUs (AMD EPYC, Intel Xeon).", "r²SCAN relaxation, 127 runs (172 atoms): 118 to 975 s each on 16 vCPUs (AMD EPYC, Intel Xeon).", "HSE06 single point, 4 runs (172 atoms): 532 to 841 s each on 16 vCPUs (AMD EPYC)."]}